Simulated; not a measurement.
{"formula": "Mg4Sb2N", "space_group": "I4/mmm", "property": "Bader charges", "method": {"name": "r²SCAN, with Bader's analysis of the density", "program": "our DFT code", "known_error": "In our tests on over 100 crystals, our DFT code's and VASP's mean charges of an element differed by 0.01 e in the median, and by about 0.3 e at most, in perchlorates, where our DFT code's match a calculation with all the electrons."}, "notes": ["A Bader charge is not an oxidation state: in a salt it's usually smaller, and in an alloy it also counts how the atoms share the space.", "Our own script averages the atoms' charges, and gives any maximum of the density on a bond between two like atoms of a non-metal or metalloid to those atoms.", "Electrons between the atoms, as in an electride, count as an atom's unless the density has a maximum there.", "The values leave out spin–orbit coupling."], "values": {"mean_charges_e": {"Mg": 1.64, "Sb": -2.02, "N": -2.52}, "mean_basin_volumes_Å3": {"Mg": 6.1, "Sb": 45.5, "N": 20.0}}, "structure": {"cell": {"a": 4.308, "c": 14.584}, "sites": [["Mg", "4c", 0, 0.5, 0], ["Mg", "4e", 0, 0, 0.1476], ["Sb", "4e", 0, 0, 0.3476], ["N", "2a", 0, 0, 0]], "relaxed_in": "r²SCAN", "starting_structure": "a calculated one from the Alexandria database"}, "ground_state": {"method": "r²SCAN", "program": "our DFT code", "energy_above_hull_meV_per_atom": 80, "magnetic_order": "none"}, "run_times": {"this_property": ["Our DFT code, r²SCAN single point with Bader charges (7 atoms, 800 k-points): 15 s on 4 vCPUs (AMD EPYC)."]}}